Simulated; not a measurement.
{"material": "amorphous Ta₀.₇Y₀.₃O₂.₂ on Ge", "family": "amorphous insulators on silicon, germanium and other cubic channels", "design": {"channel": "Ge", "host": "Ta", "guest": "Y", "share": 0.3, "nitrogen": 0}, "what": "one cell of amorphous Ta₀.₇Y₀.₃O₂.₂", "formula": "Ta21Y9O66", "method": "Quenched from the melt with the learned potential PET-MAD, which also gave the vibrations, and relaxed with its cell in r²SCAN (our DFT code). The gap with vibrations is from one snapshot, so its difference from the gap at rest is noisy. A gap is at Γ. It passes over one filled level for every 20 anions, and up to as many empty ones that are spread over fewer than ten atoms. The optical permittivity is from r²SCAN in VASP.", "check_against_measurements": {"summary": "This method failed its check, against internal photoemission from one group on 12 channels and photoemission from seven groups on silicon. Between channels, a change in the insulator's conduction edge over the channel's valence edge was 0.68 eV off (root mean square), where 0.5 was allowed and predicting no change gives 0.70. A change of insulator was 0.69 eV off for electrons, against 0.64, and 0.87 for holes, against 0.92. Without silica, both were about twice as far off as predicting no change. Against internal photoemission, the conduction edges of insulators other than silica lay 0.5 eV too low on silicon, on average, and 0.5 eV too high on germanium. Barriers for holes were 0.7 eV too high on average, and Al₂O₃'s and HfO₂'s on silicon 0.9 to 2.3 eV too high. Nine of the alloy channels weren't compared, SiGe among them. The channel's gap, which the barrier for electrons subtracts, is unchecked, as are the density, the permittivity and the bonds.", "properties": {}}, "caveats": ["By our own rule, a cell is partly crystallised if its cations' strongest Bragg peak is over half a perfect crystal's. Glassy ones have 0.15 to 0.4 of it, and some lie between.", "The hybrid's gaps of these glasses can miss those of real films by about 2 eV either way. Silica's is 9.9 eV against a measured 8.9 (Afanas'ev and Stesmans, 2000)."], "quench_ps": 14.4, "partly_crystallised": false, "density_g_cm3": 6.273, "optical_permittivity_zz": 3.612, "gap_ev": {"r2scan": 4.219, "hse06": 5.286, "dielectric_dependent_pbe0": 6.307, "dielectric_dependent_pbe0_with_vibrations": 6.223}, "cations": {"Ta": {"anions_around": 5.429, "median_bond_angstrom": 1.951}, "Y": {"anions_around": 6.778, "median_bond_angstrom": 2.306}}, "largest_force_left_ev_angstrom": 0.033, "structure_from_learned_potential": {"lattice_angstrom": [[11.45, 0.0, 0.0], [0.0, 11.45, 0.0], [0.0, 0.0, 11.45]], "sites_fractional": [["Y", 0.3639, 0.0277, 0.8853], ["Ta", 0.7812, 0.2048, 0.6383], ["O", 0.1338, 0.8088, 0.1088], ["Ta", 0.0974, 0.0992, 0.3485], ["O", 0.0978, 0.4045, 0.849], ["O", 0.6259, 0.6429, 0.6449], ["O", 0.8, 0.5193, 0.5222], ["Ta", 0.652, 0.172, 0.9139], ["O", 0.0746, 0.7566, 0.7955], ["O", 0.2717, 0.8969, 0.5293], ["O", 0.4102, 0.4154, 0.7377], ["O", 0.01, 0.6544, 0.5719], ["Ta", 0.1839, 0.8337, 0.6678], ["O", 0.4377, 0.4988, 0.2636], ["O", 0.3893, 0.9329, 0.2847], ["O", 0.2387, 0.1719, 0.3903], ["O", 0.2771, 0.7065, 0.6766], ["O", 0.5669, 0.28, 0.825], ["O", 0.7938, 0.3551, 0.7041], ["O", 0.8879, 0.3208, 0.1413], ["Ta", 0.1878, 0.4099, 0.9855], ["O", 0.6883, 0.1608, 0.2557], ["Y", 0.4809, 0.4348, 0.9225], ["O", 0.8661, 0.8191, 0.3956], ["Ta", 0.9617, 0.1908, 0.0382], ["O", 0.1501, 0.9674, 0.2638], ["Y", 0.0959, 0.6772, 0.9846], ["O", 0.7248, 0.6573, 0.1417], ["O", 0.0657, 0.4983, 0.0926], ["O", 0.0264, 0.2399, 0.297], ["Ta", 0.0426, 0.286, 0.7367], ["Y", 0.2671, 0.1019, 0.5809], ["Y", 0.9682, 0.8828, 0.1955], ["Ta", 0.7227, 0.2795, 0.159], ["O", 0.073, 0.0485, 0.5035], ["O", 0.1759, 0.2162, 0.7081], ["O", 0.2298, 0.9638, 0.7493], ["Ta", 0.7167, 0.5156, 0.7063], ["O", 0.0188, 0.8713, 0.6156], ["O", 0.276, 0.7271, 0.3036], ["O", 0.3456, 0.5223, 0.4748], ["Ta", 0.9173, 0.7537, 0.7193], ["Ta", 0.6561, 0.4045, 0.4388], ["Y", 0.3481, 0.3488, 0.3767], ["O", 0.9436, 0.1812, 0.6498], ["O", 0.3253, 0.3279, 0.9794], ["O", 0.6079, 0.2975, 0.0421], ["Ta", 0.4716, 0.2753, 0.672], ["O", 0.9913, 0.4887, 0.3541], ["O", 0.5211, 0.5711, 0.0576], ["O", 0.7689, 0.2869, 0.4738], ["O", 0.5238, 0.7098, 0.268], ["O", 0.2473, 0.5587, 0.9708], ["Y", 0.622, 0.1034, 0.4304], ["Y", 0.4263, 0.5917, 0.6488], ["O", 0.454, 0.7318, 0.4885], ["O", 0.5934, 0.9053, 0.4337], ["O", 0.6253, 0.7706, 0.9584], ["O", 0.7869, 0.17, 0.0246], ["O", 0.7449, 0.1271, 0.7844], ["O", 0.4386, 0.0524, 0.4923], ["Ta", 0.0503, 0.3938, 0.2257], ["O", 0.593, 0.4235, 0.5937], ["Ta", 0.3918, 0.6327, 0.3565], ["Ta", 0.4229, 0.8993, 0.4378], ["O", 0.6296, 0.5662, 0.3914], ["O", 0.861, 0.5973, 0.7367], ["O", 0.9953, 0.0479, 0.092], ["O", 0.3976, 0.1435, 0.7336], ["O", 0.8103, 0.8235, 0.6109], ["O", 0.8469, 0.7983, 0.8605], ["O", 0.984, 0.2034, 0.8786], ["O", 0.5485, 0.0592, 0.9431], ["O", 0.2921, 0.9964, 0.0592], ["O", 0.3697, 0.7685, 0.08], ["Ta", 0.9621, 0.5156, 0.5154], ["Ta", 0.5959, 0.5772, 0.2028], ["Ta", 0.2759, 0.8783, 0.1643], ["O", 0.2026, 0.4009, 0.2637], ["O", 0.6088, 0.1891, 0.6052], ["O", 0.0998, 0.2809, 0.0781], ["O", 0.4188, 0.8534, 0.8586], ["O", 0.5403, 0.3018, 0.3903], ["O", 0.3627, 0.2775, 0.5513], ["O", 0.0293, 0.4015, 0.6096], ["Ta", 0.468, 0.7319, 0.9494], ["Ta", 0.9123, 0.9424, 0.4929], ["O", 0.937, 0.0161, 0.3401], ["Ta", 0.7821, 0.7703, 0.022], ["O", 0.6858, 0.4199, 0.2433], ["Y", 0.682, 0.7382, 0.4797], ["O", 0.7908, 0.0514, 0.5304], ["O", 0.9323, 0.7177, 0.0687], ["O", 0.4449, 0.6144, 0.8414], ["O", 0.7946, 0.9022, 0.1047], ["O", 0.6571, 0.4994, 0.8489]]}, "structure_after_r2scan": {"lattice_angstrom": [[11.66, -0.037, 0.042], [-0.037, 11.377, 0.359], [0.042, 0.359, 11.299]], "sites_fractional": [["Y", 0.3757, 0.9956, 0.8903], ["Ta", 0.7797, 0.1964, 0.6505], ["O", 0.1307, 0.8281, 0.0934], ["Ta", 0.104, 0.0975, 0.3471], ["O", 0.1088, 0.4018, 0.8308], ["O", 0.6258, 0.6378, 0.6398], ["O", 0.7958, 0.5165, 0.5166], ["Ta", 0.6494, 0.1621, 0.9315], ["O", 0.0784, 0.7407, 0.7832], ["O", 0.2711, 0.8983, 0.5216], ["O", 0.4138, 0.4068, 0.7437], ["O", 0.004, 0.6511, 0.5652], ["Ta", 0.1872, 0.8233, 0.663], ["O", 0.4357, 0.4994, 0.2646], ["O", 0.3861, 0.9299, 0.2787], ["O", 0.2422, 0.1706, 0.3885], ["O", 0.2786, 0.6966, 0.6697], ["O", 0.5636, 0.268, 0.8358], ["O", 0.7873, 0.3469, 0.7082], ["O", 0.8858, 0.3325, 0.1455], ["Ta", 0.1818, 0.4363, 0.9729], ["O", 0.6962, 0.1626, 0.2685], ["Y", 0.4888, 0.4289, 0.9285], ["O", 0.86, 0.8264, 0.398], ["Ta", 0.9605, 0.2057, 0.0451], ["O", 0.1538, 0.9621, 0.2683], ["Y", 0.0709, 0.6953, 0.9834], ["O", 0.7202, 0.6654, 0.1521], ["O", 0.0657, 0.5126, 0.0854], ["O", 0.0339, 0.2423, 0.2941], ["Ta", 0.0458, 0.28, 0.7338], ["Y", 0.2716, 0.0966, 0.5852], ["Y", 0.9666, 0.8893, 0.1998], ["Ta", 0.725, 0.2846, 0.1649], ["O", 0.0729, 0.0518, 0.506], ["O", 0.1715, 0.2017, 0.706], ["O", 0.2375, 0.9422, 0.752], ["Ta", 0.7144, 0.5069, 0.705], ["O", 0.0212, 0.8635, 0.6085], ["O", 0.2674, 0.7191, 0.2772], ["O", 0.3423, 0.5187, 0.473], ["Ta", 0.9243, 0.7375, 0.7126], ["Ta", 0.6531, 0.4036, 0.4406], ["Y", 0.3483, 0.3476, 0.3773], ["O", 0.9387, 0.175, 0.6598], ["O", 0.3215, 0.3688, 0.9985], ["O", 0.6052, 0.2912, 0.0521], ["Ta", 0.472, 0.267, 0.681], ["O", 0.9841, 0.495, 0.3452], ["O", 0.5246, 0.5745, 0.0548], ["O", 0.7624, 0.2846, 0.4812], ["O", 0.5126, 0.7122, 0.2576], ["O", 0.2209, 0.5912, 0.9415], ["Y", 0.6218, 0.1043, 0.4429], ["Y", 0.4267, 0.5854, 0.6461], ["O", 0.4405, 0.7299, 0.479], ["O", 0.5913, 0.9042, 0.4353], ["O", 0.6395, 0.7664, 0.9509], ["O", 0.7885, 0.18, 0.0343], ["O", 0.7415, 0.1173, 0.8023], ["O", 0.44, 0.0522, 0.4914], ["Ta", 0.0529, 0.4015, 0.2247], ["O", 0.5912, 0.418, 0.5982], ["Ta", 0.3827, 0.6342, 0.3476], ["Ta", 0.4225, 0.9016, 0.4347], ["O", 0.6241, 0.5699, 0.3921], ["O", 0.8592, 0.5834, 0.7308], ["O", 0.001, 0.0632, 0.1053], ["O", 0.395, 0.1325, 0.7455], ["O", 0.8136, 0.819, 0.6177], ["O", 0.8768, 0.7668, 0.874], ["O", 0.98, 0.2112, 0.883], ["O", 0.5485, 0.0459, 0.9658], ["O", 0.2855, 0.0184, 0.058], ["O", 0.3754, 0.8049, 0.044], ["Ta", 0.9551, 0.5145, 0.5072], ["Ta", 0.5909, 0.5804, 0.2053], ["Ta", 0.2705, 0.886, 0.1549], ["O", 0.1989, 0.4138, 0.2717], ["O", 0.6071, 0.1807, 0.6197], ["O", 0.0948, 0.3009, 0.0735], ["O", 0.459, 0.848, 0.8192], ["O", 0.5395, 0.3002, 0.3975], ["O", 0.3661, 0.2723, 0.5573], ["O", 0.0237, 0.3941, 0.5978], ["Ta", 0.4825, 0.7319, 0.9356], ["Ta", 0.9119, 0.9461, 0.4963], ["O", 0.9421, 0.0219, 0.3414], ["Ta", 0.7888, 0.7723, 0.0273], ["O", 0.6802, 0.4228, 0.2462], ["Y", 0.6867, 0.7403, 0.4762], ["O", 0.7916, 0.0498, 0.5388], ["O", 0.9282, 0.7233, 0.1046], ["O", 0.45, 0.6093, 0.8397], ["O", 0.8019, 0.9129, 0.0892], ["O", 0.6613, 0.4909, 0.853]]}, "run_times": ["r²SCAN and HSE06 on the channel's crystal in our DFT code (8 atoms): 44 s on 16 vCPUs (Intel Xeon).", "melt, quench and vibrations of the glass with PET-MAD, 6 runs (96 atoms): 1,650 to 1,811 s each on 4 vCPUs (AMD EPYC).", "r²SCAN relaxation of the glass in our DFT code, 6 runs (96 atoms): 253 to 549 s each on 16 vCPUs (AMD EPYC, Intel Xeon).", "levels of the glass in our DFT code, once with HSE06 and twice with dielectric-dependent PBE0, 6 runs (96 atoms): 205 to 773 s each on 16 vCPUs (AMD EPYC, Intel Xeon).", "melt and quench of the insulator on the channel with PET-MAD, 10 runs (232 atoms): 1,030 to 1,178 s each on 16 vCPUs (AMD EPYC).", "r²SCAN relaxation of the stack in our DFT code, 10 runs (232 atoms): 278 to 1,105 s each on 16 vCPUs (AMD EPYC, Intel Xeon)."]}